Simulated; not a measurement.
{"formula": "Na4Au2SbAs", "space_group": "Amm2", "property": "spin–orbit splittings at the band edges", "method": {"name": "r²SCAN with spin–orbit coupling", "program": "dft", "known_error": "In our tests on 11 semiconductors with no atom heavier than tellurium, r²SCAN's split-off energies were typically 5% under the measured ones (in Carrier and Wei, arXiv:cond-mat/0403409), while its gaps are usually too narrow, and its spin splittings have had only one test against measurement (Sakano et al., arXiv:1205.3005)."}, "notes": ["The bands, and so the gap, were made self-consistent with spin–orbit coupling, with no atom moved.", "Coordinates of k are in the reciprocal axes of the conventional cell.", "The remaining notes are on the crystal's structure and ground state.", "With spin–orbit coupling a gap in r²SCAN is usually too narrow, so it needn't be nearer the real one than the gap without."], "caution": "The crystal's structure or ground state is in some doubt; see the notes after the results.", "values": {"r²SCAN_gap_without_the_coupling_eV": 0.58, "r²SCAN_gap_with_the_coupling_eV": 0.43, "valence_top_at": "near k = (0, 0, 0.56)", "conduction_bottom_at": "near k = (0, 0.02, 0.01)", "valence_spin_splitting_meV": 0, "conduction_spin_splitting_meV": 5, "conduction_spin_splitting_coefficient_α_eV_Å": 0.24}, "structure": {"cell": {"a": 5.787, "b": 9.046, "c": 7.357}, "sites": [["Na", "4d", 0, 0.1744, 0], ["Na", "4e", 0.5, 0.184, 0.3133], ["Au", "4c", 0.2514, 0, 0.677], ["Sb", "2a", 0, 0, 0.3714], ["As", "2b", 0.5, 0, 0.9565]], "relaxed_in": "r²SCAN", "starting_structure": "a calculated one from the Open Quantum Materials Database"}, "ground_state": {"method": "r²SCAN", "program": "dft", "energy_above_hull_meV_per_atom": 5, "magnetic_order": "none"}, "notes_on_the_results": {"notes": ["Without the coupling, neither edge is a threefold level that lies clear of the other bands, so no split-off energy is given.", "Spins at the valence edge: the band's two branches lie within 1 meV of each other. The edge is a valley away from the k-points at which time reversal makes them meet, so it has no linear coefficient.", "Spins at the conduction edge: the band's two branches lie 5.4 meV apart. The edge lies 0.016 Å⁻¹ from Γ, where time reversal makes them meet, and under 1 meV lower than the band there. Near Γ they part by 2αk, with a linear coefficient α of 0.24 eV Å along [1 0 0], 0.19 along [0 1 0], and next to nothing at right angles to both. The edge's offset is partly in a direction with less splitting, and parts the levels only as 0.011 Å⁻¹ would at the largest α. The spins circle round the point at right angles to k, in Rashba's pattern. Their component along any one axis makes up at most 56% of their squared length, with each direction of k weighted by its splitting squared. Rashba's pattern makes up 100% of the spins' squared length, with the same weights.", "The remaining notes are on the crystal's structure and ground state.", "Without spin–orbit coupling, a narrow gap in r²SCAN of a compound of Sb, Te, Hg or Tl can be too wide as well as too narrow."]}, "run_times": {"this_property": ["r²SCAN+SOC single point with band energies (8 atoms, 105 k-points, with a search for the band edges over many further k-points): 32 s on 16 vCPUs (AMD EPYC)."]}}